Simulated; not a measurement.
{"formula": "Tl2AcNpSe4", "space_group": "P2/m", "property": "electric field gradients and quadrupole couplings", "method": {"name": "r²SCAN+rVV10", "program": "dft", "known_error": "In our tests on 74 crystals, none a known magnet or with a U, 83 quadrupole couplings lay typically 10% from the measured ones, but small ones can be far off, and in four salts with nearly degenerate d orbitals Fe's Mössbauer splittings were mostly 1.6 to 3 times too large."}, "notes": ["The gradients are for atoms at rest. Vzz is the tensor's principal value of largest size. A site's number counts its element's sites in the structure's order.", "Spin–orbit coupling is left out, which can move the gradients at and beside Tl and Np. In our tests it moved some heavy elements' by next to nothing, and Bi's in Bi₂Se₃ by over half.", "We haven't compared a gradient at Tl1, Tl2 and Ac with measurement, so the known error doesn't cover it.", "The gradients are those of the magnetic state, whose order, uneven filling of the orbitals or slight distortion can give a site a gradient or an asymmetry that the structure's symmetry forbids. Where it makes a site's atoms differ, the largest is given.", "The remaining notes are on the crystal's structure and ground state.", "A partly filled 5f shell has several states in r²SCAN, and a calculation can end in one that is up to 0.1 eV per atom above the lowest, with another gap and another ranking of the magnetic orders.", "The ground state's moments on neptunium are the spins alone, without the orbital moments that spin–orbit coupling brings. The real moments on neptunium, and their order, may be quite different, or they may vanish.", "r²SCAN puts the filled 5f levels of neptunium too high and the empty ones too low, so the real gap may be much wider than r²SCAN's.", "With spin–orbit coupling a gap in r²SCAN+rVV10 is usually too narrow, so it needn't be nearer the real one than the gap without.", "r²SCAN+rVV10 can choose the wrong magnetic order, or give one to a crystal that really has none."], "caution": "Some of these results are doubtful; see the notes after them.", "values": {"sites": {"Tl1": {"Vzz_1e21_V_per_m2": -4.01, "asymmetry": 0.11}, "Tl2": {"Vzz_1e21_V_per_m2": -4.06, "asymmetry": 0.05}, "Ac": {"Vzz_1e21_V_per_m2": 11.0, "asymmetry": 0.55, "Vzz_axis": "at 63° to its shortest bond (to Se)"}, "Np": {"Vzz_1e21_V_per_m2": null}, "Se1": {"Vzz_1e21_V_per_m2": 3.57, "asymmetry": 0.6}, "Se2": {"Vzz_1e21_V_per_m2": 2.77, "asymmetry": 0.99}}}, "structure": {"cell": {"a": 7.641, "b": 4.406, "c": 8.014, "beta": 108.48}, "sites": [["Tl", "1a", 0, 0, 0], ["Tl", "1e", 0.5, 0.5, 0], ["Ac", "1f", 0, 0.5, 0.5], ["Np", "1g", 0.5, 0, 0.5], ["Se", "2m", 0.2522, 0, 0.7186], ["Se", "2n", 0.2744, 0.5, 0.2877]], "relaxed_in": "r²SCAN+rVV10", "starting_structure": "a calculated one from the Alexandria database"}, "ground_state": {"method": "r²SCAN+rVV10", "program": "dft", "energy_above_hull_meV_per_atom": 25, "magnetic_order": "antiferromagnetic"}, "notes_on_the_results": {"notes": ["In 10²¹ V/m², Vzz comes out as +11.1 (asymmetry 0.13) at Np. That isn't given as a value, since the f shell may be partly filled, and this calculation can't be relied on for which of its orbitals are filled.", "Where the asymmetry is near 1, Vzz's sign and axis say little."]}, "run_times": {"this_property": ["r²SCAN+rVV10 single point with electric field gradients (16 atoms, 72 k-points, spin-polarised): 97 s on 16 vCPUs (Intel Xeon)."]}}